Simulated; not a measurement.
{"series": "on hydroxylated α-Al₂O₃(0001), with 15.3 bridging OH per nm²: first SiL₄ binds at O–H and loses L as HL; and in this step the grafted group loses L as HL to another O–H", "what_changes": "the ligand L", "about": "These values are gathered from the members' own records, and the series may have further members that aren't given here. A pair of members is compared in the methods that have both. The methods disagree on it if two put it in opposite orders, each by more than any stated margin, and it's otherwise too close to tell if one is within that margin. Signs are counted likewise. A percentage is null where the mean size is within the margin. Agreement between methods doesn't show that they're right.", "quantities": [{"quantity": "the barrier from the lowest earlier minimum on the surface to the saddle, in eV", "methods_and_checks": ["Plane-wave PAW DFT on slabs in the DFT code, with no zero-point terms. A learned potential proposed the structures, r²SCAN+rVV10 converged them, and any other method is a single point on those. This sort of step missed our check against measurements. Against 4 measured apparent activation energies, of silanes with silica's OH and of water with Al–CH₃, with zero-point terms added, r²SCAN+rVV10 was off by 0.27 eV on average (31% of their mean size), and too low in 2. On the same structures the error was 0.26 eV (30%) in HSE06-D3(BJ), 0.28 eV (33%) in rev-vdW-DF2, 0.48 eV (56%) in RPBE. Of 5 differences over 0.3 eV between those cases, r²SCAN+rVV10 had the right sign in 3, and was off by 0.45 eV (55%) on average. One reference was measured in supercritical CO₂, and one is our slope through two measured rates. No barrier of a metal precursor, or on a nitride, was checked. As a rough test of energies, one molecule's ligand exchanges in r²SCAN+rVV10 released this share of a whole cycle's measured heat, which includes the film's condensation: 72% for Al₂O₃. RPBE has no dispersion term, so can put a state that dispersion binds, as it does a large adsorbed molecule, far too high. The methods' agreement is therefore also counted without it."], "members": [{"member": "Cl", "r²SCAN+rVV10": 0.65, "HSE06-D3(BJ)": 0.61, "rev-vdW-DF2": 0.58, "RPBE": 0.88, "ωB97M-V": 0.76}, {"member": "OEt", "r²SCAN+rVV10": 1.22, "HSE06-D3(BJ)": 1.24, "rev-vdW-DF2": 1.11, "RPBE": 1.44, "ωB97M-V": 1.31}], "agreement": {"margin": 0.03, "all methods but RPBE": {"on_each_member's_sign": {"agree": 2, "disagree": 0}, "on_each_pair's_order": {"agree": 1, "disagree": 0}}, "all methods": {"on_each_member's_sign": {"agree": 2, "disagree": 0}, "on_each_pair's_order": {"agree": 1, "disagree": 0}}, "HSE06-D3(BJ) against r²SCAN+rVV10": {"on_each_member's_sign": {"agree": 2, "disagree": 0}, "on_each_pair's_order": {"agree": 1, "disagree": 0}, "mean_difference": -0.01, "mean_absolute_difference_as_percent_of_the_mean_size": 3.2, "mean_absolute_difference_in_changes_between_members_as_percent_of_their_mean_size": 10.5}, "rev-vdW-DF2 against r²SCAN+rVV10": {"on_each_member's_sign": {"agree": 2, "disagree": 0}, "on_each_pair's_order": {"agree": 1, "disagree": 0}, "mean_difference": -0.09, "mean_absolute_difference_as_percent_of_the_mean_size": 9.6, "mean_absolute_difference_in_changes_between_members_as_percent_of_their_mean_size": 7.0}, "ωB97M-V against r²SCAN+rVV10": {"on_each_member's_sign": {"agree": 2, "disagree": 0}, "on_each_pair's_order": {"agree": 1, "disagree": 0}, "mean_difference": 0.1, "mean_absolute_difference_as_percent_of_the_mean_size": 10.7, "mean_absolute_difference_in_changes_between_members_as_percent_of_their_mean_size": 3.5}, "RPBE against r²SCAN+rVV10": {"on_each_member's_sign": {"agree": 2, "disagree": 0}, "on_each_pair's_order": {"agree": 1, "disagree": 0}, "mean_difference": 0.225, "mean_absolute_difference_as_percent_of_the_mean_size": 24.1, "mean_absolute_difference_in_changes_between_members_as_percent_of_their_mean_size": 1.8}}}, {"quantity": "the largest rise on the whole way from the reactants to the products, any desorption included, in eV", "methods_and_checks": ["Plane-wave PAW DFT on slabs in the DFT code, with no zero-point terms. A learned potential proposed the structures, r²SCAN+rVV10 converged them, and any other method is a single point on those. This sort of step missed our check against measurements. Against 4 measured apparent activation energies, of silanes with silica's OH and of water with Al–CH₃, with zero-point terms added, r²SCAN+rVV10 was off by 0.27 eV on average (31% of their mean size), and too low in 2. On the same structures the error was 0.26 eV (30%) in HSE06-D3(BJ), 0.28 eV (33%) in rev-vdW-DF2, 0.48 eV (56%) in RPBE. Of 5 differences over 0.3 eV between those cases, r²SCAN+rVV10 had the right sign in 3, and was off by 0.45 eV (55%) on average. One reference was measured in supercritical CO₂, and one is our slope through two measured rates. No barrier of a metal precursor, or on a nitride, was checked. As a rough test of energies, one molecule's ligand exchanges in r²SCAN+rVV10 released this share of a whole cycle's measured heat, which includes the film's condensation: 72% for Al₂O₃. RPBE has no dispersion term, so can put a state that dispersion binds, as it does a large adsorbed molecule, far too high. The methods' agreement is therefore also counted without it."], "members": [{"member": "Cl", "r²SCAN+rVV10": 0.91, "HSE06-D3(BJ)": 0.84, "rev-vdW-DF2": 0.8, "RPBE": 0.88, "ωB97M-V": 0.88}, {"member": "OEt", "r²SCAN+rVV10": 1.22, "HSE06-D3(BJ)": 1.24, "rev-vdW-DF2": 1.11, "RPBE": 1.44, "ωB97M-V": 1.31}], "agreement": {"margin": 0.03, "all methods but RPBE": {"on_each_member's_sign": {"agree": 2, "disagree": 0}, "on_each_pair's_order": {"agree": 1, "disagree": 0}}, "all methods": {"on_each_member's_sign": {"agree": 2, "disagree": 0}, "on_each_pair's_order": {"agree": 1, "disagree": 0}}, "HSE06-D3(BJ) against r²SCAN+rVV10": {"on_each_member's_sign": {"agree": 2, "disagree": 0}, "on_each_pair's_order": {"agree": 1, "disagree": 0}, "mean_difference": -0.025, "mean_absolute_difference_as_percent_of_the_mean_size": 4.2, "mean_absolute_difference_in_changes_between_members_as_percent_of_their_mean_size": 29.0}, "rev-vdW-DF2 against r²SCAN+rVV10": {"on_each_member's_sign": {"agree": 2, "disagree": 0}, "on_each_pair's_order": {"agree": 1, "disagree": 0}, "mean_difference": -0.11, "mean_absolute_difference_as_percent_of_the_mean_size": 10.3, "mean_absolute_difference_in_changes_between_members_as_percent_of_their_mean_size": 0.0}, "ωB97M-V against r²SCAN+rVV10": {"on_each_member's_sign": {"agree": 2, "disagree": 0}, "on_each_pair's_order": {"agree": 1, "disagree": 0}, "mean_difference": 0.03, "mean_absolute_difference_as_percent_of_the_mean_size": 5.6, "mean_absolute_difference_in_changes_between_members_as_percent_of_their_mean_size": 38.7}, "RPBE against r²SCAN+rVV10": {"on_each_member's_sign": {"agree": 2, "disagree": 0}, "on_each_pair's_order": {"agree": 1, "disagree": 0}, "mean_difference": 0.095, "mean_absolute_difference_as_percent_of_the_mean_size": 11.7, "mean_absolute_difference_in_changes_between_members_as_percent_of_their_mean_size": 80.6}}}, {"quantity": "the reaction energy, in eV", "methods_and_checks": ["Plane-wave PAW DFT on slabs in the DFT code, with no zero-point terms. A learned potential proposed the structures, r²SCAN+rVV10 converged them, and any other method is a single point on those. This sort of step missed our check against measurements. Against 4 measured apparent activation energies, of silanes with silica's OH and of water with Al–CH₃, with zero-point terms added, r²SCAN+rVV10 was off by 0.27 eV on average (31% of their mean size), and too low in 2. On the same structures the error was 0.26 eV (30%) in HSE06-D3(BJ), 0.28 eV (33%) in rev-vdW-DF2, 0.48 eV (56%) in RPBE. Of 5 differences over 0.3 eV between those cases, r²SCAN+rVV10 had the right sign in 3, and was off by 0.45 eV (55%) on average. One reference was measured in supercritical CO₂, and one is our slope through two measured rates. No barrier of a metal precursor, or on a nitride, was checked. As a rough test of energies, one molecule's ligand exchanges in r²SCAN+rVV10 released this share of a whole cycle's measured heat, which includes the film's condensation: 72% for Al₂O₃. RPBE has no dispersion term, so can put a state that dispersion binds, as it does a large adsorbed molecule, far too high. The methods' agreement is therefore also counted without it."], "members": [{"member": "Cl", "r²SCAN+rVV10": 0.53, "HSE06-D3(BJ)": 0.5, "rev-vdW-DF2": 0.42, "RPBE": 0.24, "ωB97M-V": 0.48}, {"member": "OEt", "r²SCAN+rVV10": 1.04, "HSE06-D3(BJ)": 0.93, "rev-vdW-DF2": 0.93, "RPBE": 0.17, "ωB97M-V": 1.04}], "agreement": {"margin": 0.03, "all methods but RPBE": {"on_each_member's_sign": {"agree": 2, "disagree": 0}, "on_each_pair's_order": {"agree": 1, "disagree": 0}}, "all methods": {"on_each_member's_sign": {"agree": 2, "disagree": 0}, "on_each_pair's_order": {"agree": 0, "disagree": 1}}, "HSE06-D3(BJ) against r²SCAN+rVV10": {"on_each_member's_sign": {"agree": 2, "disagree": 0}, "on_each_pair's_order": {"agree": 1, "disagree": 0}, "mean_difference": -0.07, "mean_absolute_difference_as_percent_of_the_mean_size": 8.9, "mean_absolute_difference_in_changes_between_members_as_percent_of_their_mean_size": 15.7}, "rev-vdW-DF2 against r²SCAN+rVV10": {"on_each_member's_sign": {"agree": 2, "disagree": 0}, "on_each_pair's_order": {"agree": 1, "disagree": 0}, "mean_difference": -0.11, "mean_absolute_difference_as_percent_of_the_mean_size": 14.0, "mean_absolute_difference_in_changes_between_members_as_percent_of_their_mean_size": 0.0}, "ωB97M-V against r²SCAN+rVV10": {"on_each_member's_sign": {"agree": 2, "disagree": 0}, "on_each_pair's_order": {"agree": 1, "disagree": 0}, "mean_difference": -0.025, "mean_absolute_difference_as_percent_of_the_mean_size": 3.2, "mean_absolute_difference_in_changes_between_members_as_percent_of_their_mean_size": 9.8}, "RPBE against r²SCAN+rVV10": {"on_each_member's_sign": {"agree": 2, "disagree": 0}, "on_each_pair's_order": {"agree": 0, "disagree": 1}, "mean_difference": -0.58, "mean_absolute_difference_as_percent_of_the_mean_size": 73.9, "mean_absolute_difference_in_changes_between_members_as_percent_of_their_mean_size": 113.7}}}]}